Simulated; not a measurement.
{"formula": "Rb4U5O16Cl2", "space_group": "P2_1/c", "property": "orbital make-up of the electronic states", "method": {"name": "r²SCAN, with Löwdin's projections of the states", "program": "our DFT code", "known_error": "In our tests on 61 crystals, our DFT code and VASP agreed within 0.05 eV on a centre and 1 point on a share nine times in ten, but another choice of orbitals often changes a share by 10 to 60% of itself, and typically moves a centre by 0.1 eV, or by 0.3 for an early metal's d and 0.7 for a metal's p."}, "notes": ["Our DFT code projects the states on free atoms' orbitals, made orthogonal by Löwdin's method, and our own script averages over energy, so counts and shares are approximate.", "A shell's centre is the mean energy of the middle 80% of its filled states, over all its element's atoms, and its marks are the means around their 10% and 90% points. Its count includes its share of the bonds, so a formally empty shell has one too.", "What a shell has below the lowest energy that is counted, as in the 2s bands of N, O and F, is left out, so its count can be short.", "Energies are from the valence-band top, and states are counted down to −12 eV, or −17 for Rb 4p. A shell may have gaps between its marks, so its centre is a mean and needn't be a level. Weight in a distant band can pull a mark far out, and the centre too.", "In reality the 5f states of U are much changed by spin–orbit coupling and by correlation, which are left out, so their figures are only a rough guide.", "The shares of the highest filled and the lowest empty state are means over any states that are degenerate with them. Those within 0.3 eV can differ, since a flatter band nearby can outweigh that state.", "The rest of the states lies in shells that aren't named, such as most elements' outer s, or in no orbital, as between the atoms. Most metals' empty p shells aren't projected on, so their neighbours' counts and shares take in part of that weight.", "The d shell of U is wide enough to take in part of the neighbours' states, so its weight in the filled states can be too high.", "These states are calculated without spin–orbit coupling, which would split Rb 4p.", "The remaining notes are on the crystal's structure and ground state.", "Where empty 5f levels set the gap, that in r²SCAN can be far narrower than a hybrid functional's, and we haven't tested it against measurement.", "With spin–orbit coupling a gap in r²SCAN is usually too narrow, so it needn't be nearer the real one than the gap without."], "caution": "The crystal's structure or ground state is in some doubt; see the notes after the results.", "values": {"filled_shells": {"Rb 4p": {"electrons_per_atom": 6.0, "centre_eV": -9.14, "lower_mark_eV": -9.4, "upper_mark_eV": -8.9}, "U 6d": {"electrons_per_atom": 1.7, "centre_eV": -3.45, "lower_mark_eV": -4.4, "upper_mark_eV": -2.3}, "U 5f": {"electrons_per_atom": 2.5, "centre_eV": -2.07, "lower_mark_eV": -3.3, "upper_mark_eV": -0.8}, "O 2p": {"electrons_per_atom": 4.5, "centre_eV": -2.55, "lower_mark_eV": -4.0, "upper_mark_eV": -0.9}, "Cl 3p": {"electrons_per_atom": 5.5, "centre_eV": -1.89, "lower_mark_eV": -2.9, "upper_mark_eV": -1.4}}, "shares_within_0.3_eV_of_the_valence_band_top_percent": {"O 2p": 74, "U 5f": 17, "the rest": 8}, "shares_within_0.3_eV_of_the_conduction_band_bottom_percent": {"U 5f": 98, "O 2p": 1, "Cl 3p": 1}, "shares_of_the_highest_filled_state_percent": {"O 2p": 69, "U 5f": 21, "the rest": 10}, "shares_of_the_lowest_empty_state_percent": {"U 5f": 99}}, "structure": {"cell": {"a": 10.298, "b": 7.018, "c": 15.75, "beta": 115.87}, "sites": [["Rb", "4e", 0.11, 0.1296, 0.3], ["Rb", "4e", 0.4776, 0.7375, 0.9837], ["U", "2a", 0, 0, 0], ["U", "4e", 0.1949, 0.0298, 0.5963], ["U", "4e", 0.4324, 0.5144, 0.7217], ["O", "4e", 0.013, 0.7031, 0.0181], ["O", "4e", 0.1177, 0.0542, 0.6799], ["O", "4e", 0.169, 0.0434, 0.1118], ["O", "4e", 0.26, 0.0196, 0.5048], ["O", "4e", 0.359, 0.6739, 0.1854], ["O", "4e", 0.3757, 0.001, 0.3173], ["O", "4e", 0.3848, 0.2005, 0.6856], ["O", "4e", 0.488, 0.5242, 0.6267], ["Cl", "4e", 0.1658, 0.5323, 0.4063]], "relaxed_in": "r²SCAN", "starting_structure": "a measured one from the Crystallography Open Database"}, "ground_state": {"method": "r²SCAN", "program": "our DFT code", "energy_above_hull_meV_per_atom": 0, "magnetic_order": "none"}, "notes_on_the_results": {"notes": ["The highest energy at which Rb 4p holds most of the states is −8.74 eV, and the next band begins 3.75 eV above that.", "The remaining notes are on the crystal's structure and ground state.", "The ground state's band edges weren't searched for again with spin–orbit coupling, so its gap with that may be too wide."]}, "run_times": {"this_property": ["Our DFT code, r²SCAN single point with density of states (54 atoms, 36 k-points, 192-point k-mesh for the density of states): 4.8 min on 16 vCPUs (AMD EPYC)."]}}